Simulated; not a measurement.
{"formula": "CuNbO3", "space_group": "C2/m", "property": "shifts of the vibrations at Γ with pressure", "method": {"name": "harmonic modes at Γ, from force constants by perturbation theory in r²SCAN, in cells with 2% less and more volume, with the shape and atoms relaxed", "program": "The DFT code, with our own scripts for the modes and their slopes", "known_error": "In our tests on 14 insulators without moments, half of 62 measured slopes, all under 10 cm⁻¹ per GPa, were met within 0.4, and nine in ten within 1.1."}, "notes": ["A Grüneisen parameter is −d ln ν/d ln V, and a slope is that times the frequency over the bulk modulus, both at zero pressure and 0 K.", "Under 50 cm⁻¹ neither a Grüneisen parameter nor a slope counts as a value, since a small error in the forces can change them much.", "In our tests, two codes' Grüneisen parameters differed by up to 0.15 for lines above 170 cm⁻¹, and mostly by up to 0.4 for those from 90 to 150, and none under 90 was compared. For a line near 90 cm⁻¹ that pressure softens fast, they were −5.9 and −4.4.", "Polar modes are taken at their transverse frequencies.", "The cell's angles change too, so the axes' changes needn't add up to the volume's.", "Wavevectors q are in the reciprocal axes of the conventional cell.", "The remaining notes are on the crystal's structure and ground state.", "r²SCAN binds monovalent Cu in oxides too weakly against divalent Cu and the metal, by about 0.1 eV for each Cu atom in our test against measurement. So it makes Cu₂O unstable against CuO and Cu, though the real one is stable.", "r²SCAN puts Cu's and Ag's filled d levels too high, so such a compound's gap is typically 0.8 to 1.5 eV too narrow, and can close."], "caution": "Some of these results are doubtful; see the notes after them.", "values": {"highest_mode_slope_cm-1_per_GPa": -1.9, "highest_mode_gruneisen_parameter": -0.08, "least_gruneisen_parameter_of_modes_from_50_cm-1": null, "modes": [{"frequency_cm-1": 38, "symmetry": "Bg", "allowed_in": "Raman", "gruneisen_parameter": null, "slope_cm-1_per_GPa": null, "kinetic_energy_and_motion": "Nb 75%, O 15%"}, {"frequency_cm-1": 72, "symmetry": "Bg", "allowed_in": "Raman", "gruneisen_parameter": 0.2, "slope_cm-1_per_GPa": 0.4, "kinetic_energy_and_motion": "Cu 78%, O 21%"}, {"frequency_cm-1": 81, "symmetry": "Au", "allowed_in": "infrared", "gruneisen_parameter": -0.8, "slope_cm-1_per_GPa": -1.6, "kinetic_energy_and_motion": "Cu 91%"}, {"frequency_cm-1": 92, "symmetry": "Ag", "allowed_in": "Raman", "gruneisen_parameter": 0.0, "slope_cm-1_per_GPa": 0.1, "kinetic_energy_and_motion": "Cu 91%"}, {"frequency_cm-1": 92, "symmetry": "Bu", "allowed_in": "infrared", "gruneisen_parameter": -0.2, "slope_cm-1_per_GPa": -0.4, "kinetic_energy_and_motion": "Cu 98%"}, {"frequency_cm-1": 95, "symmetry": "Au", "allowed_in": "infrared", "gruneisen_parameter": 0.0, "slope_cm-1_per_GPa": 0.0, "kinetic_energy_and_motion": "Cu 60%, Nb 28%"}, {"frequency_cm-1": 96, "symmetry": "Bg", "allowed_in": "Raman", "gruneisen_parameter": 0.0, "slope_cm-1_per_GPa": 0.0, "kinetic_energy_and_motion": "Cu 84%"}, {"frequency_cm-1": 108, "symmetry": "Bu", "allowed_in": "infrared", "gruneisen_parameter": -0.2, "slope_cm-1_per_GPa": -0.5, "kinetic_energy_and_motion": "Cu 65%, Nb 29%"}, {"frequency_cm-1": 117, "symmetry": "Ag", "allowed_in": "Raman", "gruneisen_parameter": 0.6, "slope_cm-1_per_GPa": 1.8, "kinetic_energy_and_motion": "Cu 66%, Nb 23%"}, {"frequency_cm-1": 124, "symmetry": "Bg", "allowed_in": "Raman", "gruneisen_parameter": -1.1, "slope_cm-1_per_GPa": -3.5, "kinetic_energy_and_motion": "O 70%, Cu 19%"}, {"frequency_cm-1": 126, "symmetry": "Bg", "allowed_in": "Raman", "gruneisen_parameter": 0.1, "slope_cm-1_per_GPa": 0.4, "kinetic_energy_and_motion": "O 41%, Cu 39%, Nb 20%"}, {"frequency_cm-1": 127, "symmetry": "Ag", "allowed_in": "Raman", "gruneisen_parameter": -0.8, "slope_cm-1_per_GPa": -2.6, "kinetic_energy_and_motion": "Nb 62%, O 25%"}, {"frequency_cm-1": 135, "symmetry": "Ag", "allowed_in": "Raman", "gruneisen_parameter": -0.1, "slope_cm-1_per_GPa": -0.3, "kinetic_energy_and_motion": "Cu 60%, Nb 28%"}, {"frequency_cm-1": 142, "symmetry": "Bu", "allowed_in": "infrared", "gruneisen_parameter": null, "slope_cm-1_per_GPa": null, "kinetic_energy_and_motion": "Nb 62%, O 27%"}, {"frequency_cm-1": 161, "symmetry": "Bu", "allowed_in": "infrared", "gruneisen_parameter": -1.1, "slope_cm-1_per_GPa": -4.7, "kinetic_energy_and_motion": "Cu 54%, O 41%"}, {"frequency_cm-1": 165, "symmetry": "Au", "allowed_in": "infrared", "gruneisen_parameter": -1.5, "slope_cm-1_per_GPa": -6.5, "kinetic_energy_and_motion": "O 84%"}, {"frequency_cm-1": 171, "symmetry": "Ag", "allowed_in": "Raman", "gruneisen_parameter": null, "slope_cm-1_per_GPa": null, "kinetic_energy_and_motion": "Nb 41%, O 33%, Cu 26%"}, {"frequency_cm-1": 172, "symmetry": "Bg", "allowed_in": "Raman", "gruneisen_parameter": -1.35, "slope_cm-1_per_GPa": -6.1, "kinetic_energy_and_motion": "O 63%, Nb 28%"}, {"frequency_cm-1": 195, "symmetry": "Bg", "allowed_in": "Raman", "gruneisen_parameter": -0.9, "slope_cm-1_per_GPa": -4.6, "kinetic_energy_and_motion": "O 59%, Nb 26%, Cu 15%"}, {"frequency_cm-1": 220, "symmetry": "Bu", "allowed_in": "infrared", "gruneisen_parameter": -0.1, "slope_cm-1_per_GPa": -0.6, "kinetic_energy_and_motion": "O 61%, Nb 25%"}, {"frequency_cm-1": 227, "symmetry": "Au", "allowed_in": "infrared", "gruneisen_parameter": -0.5, "slope_cm-1_per_GPa": -3.0, "kinetic_energy_and_motion": "O 92%"}, {"frequency_cm-1": 248, "symmetry": "Bu", "allowed_in": "infrared", "gruneisen_parameter": -0.46, "slope_cm-1_per_GPa": -3.0, "kinetic_energy_and_motion": "Nb 40%, O 33%, Cu 26%"}, {"frequency_cm-1": 248, "symmetry": "Au", "allowed_in": "infrared", "gruneisen_parameter": -0.34, "slope_cm-1_per_GPa": -2.2, "kinetic_energy_and_motion": "O 98%"}, {"frequency_cm-1": 256, "symmetry": "Bu", "allowed_in": "infrared", "gruneisen_parameter": 0.21, "slope_cm-1_per_GPa": 1.4, "kinetic_energy_and_motion": "O 89%"}, {"frequency_cm-1": 256, "symmetry": "Bg", "allowed_in": "Raman", "gruneisen_parameter": -0.16, "slope_cm-1_per_GPa": -1.1, "kinetic_energy_and_motion": "O 85%"}, {"frequency_cm-1": 261, "symmetry": "Ag", "allowed_in": "Raman", "gruneisen_parameter": 0.14, "slope_cm-1_per_GPa": 0.9, "kinetic_energy_and_motion": "O 85%"}, {"frequency_cm-1": 281, "symmetry": "Bg", "allowed_in": "Raman", "gruneisen_parameter": 0.32, "slope_cm-1_per_GPa": 2.4, "kinetic_energy_and_motion": "Nb 62%, O 30%"}, {"frequency_cm-1": 282, "symmetry": "Au", "allowed_in": "infrared", "gruneisen_parameter": 0.0, "slope_cm-1_per_GPa": 0.0, "kinetic_energy_and_motion": "Nb 65%, O 35%"}, {"frequency_cm-1": 299, "symmetry": "Ag", "allowed_in": "Raman", "gruneisen_parameter": 0.13, "slope_cm-1_per_GPa": 1.0, "kinetic_energy_and_motion": "O 85%"}, {"frequency_cm-1": 300, "symmetry": "Au", "allowed_in": "infrared", "gruneisen_parameter": 0.34, "slope_cm-1_per_GPa": 2.7, "kinetic_energy_and_motion": "O 59%, Nb 40%"}, {"frequency_cm-1": 321, "symmetry": "Bu", "allowed_in": "infrared", "gruneisen_parameter": 0.05, "slope_cm-1_per_GPa": 0.4, "kinetic_energy_and_motion": "O 53%, Nb 45%"}, {"frequency_cm-1": 336, "symmetry": "Ag", "allowed_in": "Raman", "gruneisen_parameter": 0.32, "slope_cm-1_per_GPa": 2.8, "kinetic_energy_and_motion": "Nb 79%, O 20%"}, {"frequency_cm-1": 350, "symmetry": "Ag", "allowed_in": "Raman", "gruneisen_parameter": 0.25, "slope_cm-1_per_GPa": 2.3, "kinetic_energy_and_motion": "O 98%"}, {"frequency_cm-1": 374, "symmetry": "Bu", "allowed_in": "infrared", "gruneisen_parameter": 0.21, "slope_cm-1_per_GPa": 2.0, "kinetic_energy_and_motion": "Nb 47%, O 46%"}, {"frequency_cm-1": 386, "symmetry": "Bg", "allowed_in": "Raman", "gruneisen_parameter": 0.78, "slope_cm-1_per_GPa": 8.0, "kinetic_energy_and_motion": "O 58%, Nb 32%"}, {"frequency_cm-1": 397, "symmetry": "Bg", "allowed_in": "Raman", "gruneisen_parameter": 1.19, "slope_cm-1_per_GPa": 12.4, "kinetic_energy_and_motion": "O 87%; stretches Nb–O"}, {"frequency_cm-1": 407, "symmetry": "Bu", "allowed_in": "infrared", "gruneisen_parameter": 0.31, "slope_cm-1_per_GPa": 3.4, "kinetic_energy_and_motion": "O 85%"}, {"frequency_cm-1": 416, "symmetry": "Au", "allowed_in": "infrared", "gruneisen_parameter": 1.04, "slope_cm-1_per_GPa": 11.4, "kinetic_energy_and_motion": "O 95%; stretches Nb–O"}, {"frequency_cm-1": 420, "symmetry": "Ag", "allowed_in": "Raman", "gruneisen_parameter": -0.83, "slope_cm-1_per_GPa": -9.2, "kinetic_energy_and_motion": "O 99%"}, {"frequency_cm-1": 453, "symmetry": "Bg", "allowed_in": "Raman", "gruneisen_parameter": 0.26, "slope_cm-1_per_GPa": 3.1, "kinetic_energy_and_motion": "O 88%; stretches Nb–O"}, {"frequency_cm-1": 458, "symmetry": "Bu", "allowed_in": "infrared", "gruneisen_parameter": 0.99, "slope_cm-1_per_GPa": 11.9, "kinetic_energy_and_motion": "O 87%; stretches Nb–O"}, {"frequency_cm-1": 476, "symmetry": "Bu", "allowed_in": "infrared", "gruneisen_parameter": 0.9, "slope_cm-1_per_GPa": 11.2, "kinetic_energy_and_motion": "O 72%, Cu 15%"}, {"frequency_cm-1": 481, "symmetry": "Au", "allowed_in": "infrared", "gruneisen_parameter": 0.94, "slope_cm-1_per_GPa": 11.9, "kinetic_energy_and_motion": "O 96%; stretches Nb–O"}, {"frequency_cm-1": 483, "symmetry": "Ag", "allowed_in": "Raman", "gruneisen_parameter": 1.06, "slope_cm-1_per_GPa": 13.5, "kinetic_energy_and_motion": "O 74%; stretches Nb–O"}, {"frequency_cm-1": 495, "symmetry": "Ag", "allowed_in": "Raman", "gruneisen_parameter": 1.18, "slope_cm-1_per_GPa": 15.3, "kinetic_energy_and_motion": "O 83%; stretches Nb–O"}, {"frequency_cm-1": 580, "symmetry": "Au", "allowed_in": "infrared", "gruneisen_parameter": 0.06, "slope_cm-1_per_GPa": 0.9, "kinetic_energy_and_motion": "O 98%; stretches Nb–O and Cu–O"}, {"frequency_cm-1": 591, "symmetry": "Bg", "allowed_in": "Raman", "gruneisen_parameter": 0.38, "slope_cm-1_per_GPa": 6.0, "kinetic_energy_and_motion": "O 89%; stretches Nb–O"}, {"frequency_cm-1": 594, "symmetry": "Ag", "allowed_in": "Raman", "gruneisen_parameter": 0.06, "slope_cm-1_per_GPa": 1.0, "kinetic_energy_and_motion": "O 95%; stretches Cu–O and Nb–O"}, {"frequency_cm-1": 596, "symmetry": "Bu", "allowed_in": "infrared", "gruneisen_parameter": 0.16, "slope_cm-1_per_GPa": 2.5, "kinetic_energy_and_motion": "O 80%, Cu 16%; stretches Cu–O"}, {"frequency_cm-1": 610, "symmetry": "Bg", "allowed_in": "Raman", "gruneisen_parameter": 0.54, "slope_cm-1_per_GPa": 8.7, "kinetic_energy_and_motion": "O 89%; stretches Nb–O and Cu–O"}, {"frequency_cm-1": 657, "symmetry": "Bu", "allowed_in": "infrared", "gruneisen_parameter": -0.04, "slope_cm-1_per_GPa": -0.6, "kinetic_energy_and_motion": "O 89%; stretches Cu–O"}, {"frequency_cm-1": 690, "symmetry": "Ag", "allowed_in": "Raman", "gruneisen_parameter": 0.21, "slope_cm-1_per_GPa": 3.8, "kinetic_energy_and_motion": "O 91%; stretches Cu–O"}, {"frequency_cm-1": 762, "symmetry": "Bu", "allowed_in": "infrared", "gruneisen_parameter": 0.21, "slope_cm-1_per_GPa": 4.2, "kinetic_energy_and_motion": "O 90%; stretches Nb–O"}, {"frequency_cm-1": 801, "symmetry": "Au", "allowed_in": "infrared", "gruneisen_parameter": 0.31, "slope_cm-1_per_GPa": 6.6, "kinetic_energy_and_motion": "O 100%; stretches Nb–O"}, {"frequency_cm-1": 834, "symmetry": "Ag", "allowed_in": "Raman", "gruneisen_parameter": -0.02, "slope_cm-1_per_GPa": -0.4, "kinetic_energy_and_motion": "O 91%; stretches Nb–O"}, {"frequency_cm-1": 879, "symmetry": "Bu", "allowed_in": "infrared", "gruneisen_parameter": -0.24, "slope_cm-1_per_GPa": -5.5, "kinetic_energy_and_motion": "O 93%; stretches Nb–O"}, {"frequency_cm-1": 883, "symmetry": "Ag", "allowed_in": "Raman", "gruneisen_parameter": -0.08, "slope_cm-1_per_GPa": -1.9, "kinetic_energy_and_motion": "O 96%; stretches Nb–O"}], "bulk_modulus_GPa": 38, "percent_change_of_axes_for_1_percent_of_volume": {"a": 0.32, "b": 0.31, "c": 0.36}}, "structure": {"cell": {"a": 9.545, "b": 8.549, "c": 6.746, "beta": 90.47}, "sites": [["Cu", "4g", 0, 0.1536, 0], ["Cu", "4i", 0.2184, 0, 0.2057], ["Nb", "4h", 0, 0.2015, 0.5], ["Nb", "4i", 0.2519, 0, 0.7297], ["O", "4i", 0.1287, 0, 0.4435], ["O", "4i", 0.3161, 0, 0.9803], ["O", "8j", 0.0956, 0.1636, 0.761], ["O", "8j", 0.131, 0.3381, 0.3913]], "relaxed_in": "r²SCAN", "starting_structure": "a measured one from the Crystallography Open Database"}, "ground_state": {"method": "r²SCAN", "program": "dft", "energy_above_hull_meV_per_atom": 32, "magnetic_order": "none"}, "notes_on_the_results": {"notes": ["The lines at 142 and 171 cm⁻¹ move too unevenly on the two sides to have a single slope. Squeezing and stretching give Grüneisen parameters of −0.55 and −2.39 at 142 cm⁻¹; −0.08 and −1.39 at 171 cm⁻¹. Any other figure for such a line is the mean of the two sides', and counts as no value.", "Its harmonic spectrum, by frozen waves, has a mode of 34i cm⁻¹ at the zone-boundary point q = (1, 0, 0), so the crystal may distort at 0 K, and all of this is for the undistorted structure."]}, "run_times": {"this_property": ["r²SCAN relaxation in a fixed cell, 2 runs (20 atoms, 144 k-points): 9 s (2 steps) and 37 s (6 steps) on 16 vCPUs.", "r²SCAN relaxation in a fixed cell, 3 runs (20 atoms, 144 k-points): from 4 s (5 steps) to 4 s (6 steps) on one H100 GPU, summing to 12 s.", "r²SCAN relaxation in a fixed cell, 4 runs (20 atoms, 144 k-points, 4 steps): 20 to 22 s each on 16 vCPUs (AMD EPYC), summing to 85 s.", "r²SCAN DFPT Γ-point phonons with their ground state, 4 runs (20 atoms): from 88 s (96 k-points) to 4.0 min (320 k-points) on 16 vCPUs (AMD EPYC), summing to 12 min.", "Together these used 3.8 vCPU-hours and 12 s of an H100."]}}